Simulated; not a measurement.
{"formula": "Ca3PdGa3", "space_group": "C2/m", "property": "optical response and colour of a metal", "method": {"name": "r²SCAN", "program": "dft", "known_error": "In our tests on 21 metals, its reflectance near 633 nm missed the measured one by 4 percentage points in the median, but by 19 to 28 in copper, TiN and AuAl₂, and in an earlier test by 38 in VN."}, "notes": ["The spectrum is that of independent particles, without local fields or spin–orbit coupling. The free electrons' damping isn't calculated, but taken as 0.1 eV. The transitions between bands are smeared by 0.1 eV, and their lifetimes, which would smooth peaks and dips, are left out.", "A reflectance is a flat surface's at normal incidence, and the colour is that of its mirror reflection in daylight. They and ε are means over polarisations. The film is free-standing and has that mean ε, and the sunlight is AM1.5G. The sphere is far smaller than the wavelength, and a value for a range is a mean over photon energy.", "The lowest plasmon is taken as the first energy at which ε₁ rises through zero with an ε₂ under 2, or under 5 if that zero is sharp. The strongest peak of energy loss can lie far higher. Over 8 eV ε₁ often grazes zero, so the plasmon can be many eV wide, and another zero could have counted. Its energy hasn't been tested against measurement."], "values": {"unscreened_plasma_energy_of_free_electrons_eV": 2.73, "least_unscreened_plasma_energy_over_polarisations_eV": 1.99, "polarisation_of_plasmon_and_onset": "in the direction in which the crystal conducts best", "lowest_plasmon_eV": 12.25, "interband_onset_eV": null, "reflectance_percent": {"450 nm": 55, "550 nm": 57, "633 nm": 61, "650 nm": 62}, "permittivity_at_633_nm": {"ε1": -7.6, "ε2": 14}, "interband_ε2": {"0.5 eV": 78, "0.75 eV": 40, "1 eV": 25, "1.25 eV": 24, "1.5 eV": 23, "2 eV": 13, "3 eV": 5.5, "5 eV": 5.6}, "plasmonic_quality_−ε1/ε2_at_633_nm": 0.54, "colour_CIELAB": {"L*": 80, "a*": 1, "b*": 3, "C*": 3}, "sunlight_absorbed_by_an_opaque_piece_percent": 39, "daylight_through_a_10_nm_film_percent": 34, "width_of_hyperbolic_range_eV": 0.0, "absorption_of_a_small_sphere_in_water_um2_per_um3": {"400 to 700 nm": 30, "700 to 1350 nm": 6.1}, "mean_interband_ε2_from_800_to_2500_nm": 33}, "structure": {"cell": {"a": 10.765, "b": 4.503, "c": 14.64, "beta": 110.73}, "sites": [["Ca", "4i", 0.027, 0, 0.3819], ["Ca", "4i", 0.1053, 0, 0.9238], ["Ca", "4i", 0.2491, 0, 0.2311], ["Pd", "4i", 0.2562, 0, 0.5953], ["Ga", "4i", 0.3566, 0, 0.4577], ["Ga", "4i", 0.398, 0, 0.9217], ["Ga", "4i", 0.4478, 0, 0.7629]], "relaxed_in": "r²SCAN", "starting_structure": "a calculated one from the Alexandria database"}, "ground_state": {"method": "r²SCAN", "program": "dft", "energy_above_hull_meV_per_atom": 31, "magnetic_order": "none"}, "notes_on_the_results": {"notes": ["The free electrons' plasma energy is 2.73 eV (3.5 along b, 2.5 nearly perpendicular to the ab plane and 2.0 at 8° from a). The plasmon is given for light polarised in the direction in which the crystal conducts best. That polarisation's ε₁ first rises through zero at 3.71 eV, but with an ε₂ of 5.1 that is too damped to count as a plasmon. The lowest zero that is sharp, or has little loss, is the plasmon at 12.25 eV.", "Up to 8 eV, the mean ε₂ of the transitions between bands has a local peak of 6.0 at 4.6 eV. For light polarised in the direction in which the crystal conducts best, the ε₂ of the transitions between bands is already over 1 at 0.3 eV, the lowest energy that is looked at, so no onset is given. A clear window, in which it stays under 1 just above the plasmon, is looked for only where the plasmon lies under 5 eV.", "At 633 nm, depending on the polarisation, the reflectance runs from 59 to 66%, a contrast of 7 points.", "Between 0.5 and 5 eV, a small sphere of it in water absorbs with its most prominent peak at 3.52 eV, where its cross-section for each volume is 62 μm² per μm³ and ε is −1.9 + 4.6i for the polarisation that absorbs most. The sphere's plasmon needs ε₁ near −3.5 and a small ε₂.", "From 4.48 eV to 5.26 eV, ε₁ is negative for one polarisation and positive for another, and that is the widest of several such stretches. But to count as hyperbolic it has to be larger in size than ε₂ in both, and no such range is 0.05 eV wide. Within that stretch it comes nearest at 4.88 eV, where ε is −0.91 + 5.1i at 40° from c and 0.92 + 5.6i along b."]}, "run_times": {"this_property": ["r²SCAN single point with independent-particle optics (14 atoms, 225 k-points, 222 bands, k·p interpolation between the k-points): 1.7 min on 16 vCPUs (AMD EPYC)."]}}